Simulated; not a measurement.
{"formula": "C8H8BrNOTe", "space_group": "C2/c", "property": "electric field gradients and quadrupole couplings", "method": {"name": "r²SCAN+rVV10", "program": "dft", "known_error": "In our tests on 74 crystals, 83 quadrupole couplings of various elements lay typically 10% from the measured ones, and within 25% four times in five, though small ones can be far off."}, "notes": ["The gradients are for atoms at rest. Vzz is the tensor's principal value of largest size. A coupling is the size of eQVzz/h, for the isotope's tabulated quadrupole moment Q (Stone, IAEA, INDC(NDS)-0833, 2021). A site's number counts its element's sites in the structure's order.", "Spin–orbit coupling is left out, which can move the gradients at and beside Te. In our tests it moved some heavy elements' by next to nothing, and Bi's in Bi₂Se₃ by over half.", "Our tests had no ²H, and no ¹⁴N in a molecule. Where water or a CH₃, NH₃ or NH₄ group turns, a measured coupling is an average, and can be far smaller."], "caution": "Some of these results are doubtful; see the notes after them.", "structure": {"cell": {"a": 11.2, "b": 12.729, "c": 14.11, "beta": 112.56}, "sites": [["C", "8f", 0.068, 0.1519, 0.3969], ["C", "8f", 0.0707, 0.0442, 0.893], ["C", "8f", 0.1133, 0.2484, 0.3794], ["C", "8f", 0.1137, 0.0599, 0.3692], ["C", "8f", 0.1544, 0.3352, 0.7488], ["C", "8f", 0.2035, 0.0647, 0.321], ["C", "8f", 0.2067, 0.2522, 0.3334], ["C", "8f", 0.2488, 0.3417, 0.6981], ["H", "8f", 0.0281, 0.0413, 0.6101], ["H", "8f", -0.0025, 0.148, 0.4321], ["H", "8f", 0.0784, 0.1054, 0.8415], ["H", "8f", 0.1189, 0.413, 0.7564], ["H", "8f", 0.0731, 0.285, 0.7049], ["H", "8f", 0.134, 0.0682, 0.9707], ["H", "8f", 0.1998, 0.3004, 0.8254], ["H", "8f", 0.2354, -0.0085, 0.299], ["O", "8f", 0.2116, 0.425, 0.3508], ["N", "8f", 0.2438, 0.1557, 0.6801], ["Te", "8f", 0.0654, 0.3958, 0.4132], ["Br", "8f", 0.1069, 0.3205, 0.0143]], "relaxed_in": "r²SCAN+rVV10", "starting_structure": "a measured one from the Crystallography Open Database"}, "values": {"sites": {"C1": {"Vzz_1e21_V_per_m2": 2.23, "asymmetry": 0.3}, "C2": {"Vzz_1e21_V_per_m2": 0.82, "asymmetry": 0.58}, "C3": {"Vzz_1e21_V_per_m2": 2.58, "asymmetry": 0.86}, "C4": {"Vzz_1e21_V_per_m2": 4.22, "asymmetry": 0.09}, "C5": {"Vzz_1e21_V_per_m2": 1.11, "asymmetry": 0.22}, "C6": {"Vzz_1e21_V_per_m2": 2.65, "asymmetry": 0.16}, "C7": {"Vzz_1e21_V_per_m2": -1.69, "asymmetry": 0.77}, "C8": {"Vzz_1e21_V_per_m2": 3.62, "asymmetry": 0.37}, "H1": {"Vzz_1e21_V_per_m2": 2.79, "asymmetry": 0.03, "isotope": "2H", "quadrupole_coupling_size_MHz": 0.193, "highest_NQR_line_MHz": 0.146}, "H2": {"Vzz_1e21_V_per_m2": 2.82, "asymmetry": 0.08, "isotope": "2H", "quadrupole_coupling_size_MHz": 0.195, "highest_NQR_line_MHz": 0.15}, "H3": {"Vzz_1e21_V_per_m2": 2.8, "asymmetry": 0.04, "isotope": "2H", "quadrupole_coupling_size_MHz": 0.194, "highest_NQR_line_MHz": 0.147}, "H4": {"Vzz_1e21_V_per_m2": 2.84, "asymmetry": 0.05, "isotope": "2H", "quadrupole_coupling_size_MHz": 0.196, "highest_NQR_line_MHz": 0.149}, "H5": {"Vzz_1e21_V_per_m2": 2.8, "asymmetry": 0.04, "isotope": "2H", "quadrupole_coupling_size_MHz": 0.193, "highest_NQR_line_MHz": 0.147}, "H6": {"Vzz_1e21_V_per_m2": 2.73, "asymmetry": 0.03, "isotope": "2H", "quadrupole_coupling_size_MHz": 0.189, "highest_NQR_line_MHz": 0.143}, "H7": {"Vzz_1e21_V_per_m2": 2.71, "asymmetry": 0.03, "isotope": "2H", "quadrupole_coupling_size_MHz": 0.187, "highest_NQR_line_MHz": 0.142}, "H8": {"Vzz_1e21_V_per_m2": 2.81, "asymmetry": 0.07, "isotope": "2H", "quadrupole_coupling_size_MHz": 0.194, "highest_NQR_line_MHz": 0.149}, "O": {"Vzz_1e21_V_per_m2": 15.2, "asymmetry": 0.79, "isotope": "17O", "quadrupole_coupling_size_MHz": 9.38, "highest_NQR_line_MHz": 2.57}, "N": {"Vzz_1e21_V_per_m2": -12.0, "asymmetry": 0.09, "isotope": "14N", "quadrupole_coupling_size_MHz": 5.93, "highest_NQR_line_MHz": 4.59}, "Te": {"Vzz_1e21_V_per_m2": 78.1, "asymmetry": 0.86}, "Br": {"Vzz_1e21_V_per_m2": 35.7, "asymmetry": 0.05, "Vzz_axis": "towards a neighbouring Te", "isotope": "79Br", "quadrupole_coupling_size_MHz": 267, "highest_NQR_line_MHz": 133}}}, "ground_state": {"method": "r²SCAN+rVV10", "program": "dft", "energy_above_hull_meV_per_atom": 320, "magnetic_order": "none"}, "notes_on_the_results": {"notes": ["Among the atoms of Br, Vzz lies along 2 different directions.", "By Löwdin's projections, Br's p orbital along the axis of Vzz holds 1.58 electrons, and the two across it 1.93 each on average. These counts move charge from anions to cations, so they compare only between sites with like neighbours, and to about 0.03 electron. In our tests such counts followed large changes of a gradient, but not always those of about 10%.", "Where the asymmetry is near 1, Vzz's sign and axis say little.", "The remaining notes are on the crystal's structure and ground state.", "In our tests on crystals of molecules, so narrow a gap in r²SCAN+rVV10 was typically 25 to 40% narrower than HSE06's, which may itself be too narrow."]}, "run_times": {"this_property": ["r²SCAN+rVV10 single point with electric field gradients (80 atoms, 45 k-points): 39 s on 16 vCPUs (Intel Xeon).", "r²SCAN+rVV10 single point (80 atoms, 45 k-points): 68 s on 16 vCPUs (Intel Xeon).", "Together these used 29 vCPU-minutes."]}}